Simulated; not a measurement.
{"formula": "Ca2BiVO6", "space_group": "Cmc2_1", "property": "piezoelectric response", "method": {"name": "r²SCAN, from the Berry phases and stresses of strained cells, the Born charges and the vibrations at Γ, at 0 K", "program": "dft", "known_error": "In our tests of r²SCAN on three crystals like wurtzite, d₃₃ was 2 to 20% from the measured one, and a soft crystal's coefficients, or those whose electrons' and atoms' parts largely cancel, can be much further off."}, "notes": ["The coefficients are the independent ones of one domain, in Voigt's notation, with x along a and y in the plane of a and b. e is for a held strain, and d for a free crystal.", "The values leave out spin–orbit coupling."], "structure": {"cell": {"a": 8.877, "b": 11.937, "c": 5.545}, "sites": [["Ca", "8b", 0.1965, 0.1064, 0], ["Bi", "4a", 0, 0.4099, 0.0139], ["V", "4a", 0, 0.1836, 0.4523], ["O", "4a", 0, 0.0534, 0.3216], ["O", "4a", 0, 0.1825, 0.7621], ["O", "8b", 0.1525, 0.496, 0.7532], ["O", "8b", 0.1559, 0.2475, 0.3343]], "relaxed_in": "r²SCAN", "starting_structure": "a calculated one from the Materials Project"}, "values": {"largest_longitudinal_e_C_per_m2": 0.11, "largest_longitudinal_d_pC_per_N": 1.8, "largest_shear_d_pC_per_N": 6.5, "size_of_hydrostatic_d_pC_per_N": 5.2, "largest_longitudinal_g_mV_m_per_N": 12.5, "largest_thickness_coupling_k2_percent": 0.0, "largest_shear_thickness_coupling_k2_percent": 0.9, "largest_clamped_film_e31f_C_per_m2": 0.49, "largest_harvesting_figure_GPa": 1.8, "e_C_per_m2": {"e15": 0.02, "e24": -0.1, "e31": 0.11, "e32": 0.49, "e33": 0.0}, "d_pC_per_N": {"d15": 0.6, "d24": -2.9, "d31": 0.2, "d32": 6.7, "d33": -1.8}, "elastic_constants_GPa": {"C11": 139, "C12": 26.4, "C13": 52.9, "C22": 85.1, "C23": 47.9, "C33": 189, "C44": 34.9, "C55": 33.5, "C66": 13.5}}, "ground_state": {"method": "r²SCAN", "program": "dft", "energy_above_hull_meV_per_atom": 0, "magnetic_order": "none"}, "notes_on_the_results": {"notes": ["The longitudinal e is largest in size along (x, y, z) = (0.00, 0.82, 0.58), at +0.11 C/m². Of that, +0.16 comes from the electrons with the atoms held, and −0.05 from the atoms' shifts, to which the vibration at 125 cm⁻¹ (33% Ca, 26% O, 21% V and 19% Bi, by kinetic energy) gives −0.27.", "A plate's most nearly longitudinal thickness vibration has a coupling k² of under 0.1%, however the plate is cut. A shear thickness vibration's k² is up to 0.9%, with the normal along (x, y, z) = (0.00, 0.74, 0.68). Its motion is along (x, y, z) = (0.00, 0.85, −0.52), with an e of 0.20 C/m² in size and a stiffness at zero field of 37.2 GPa. The static permittivity along that normal is 13.3.", "In a film that its substrate holds in the plane, the transverse coefficient e₃₁,f, which is the charge on its faces for a stretch in the plane, is up to 0.49 C/m² in size, with the film's normal along c. With that normal, e₃₁,f is +0.49 C/m² for a stretch along (x, y, z) = (0.00, 1.00, 0.00), against +0.12 for one across that. Of the +0.49, +0.28 comes from the electrons with the atoms held, and +0.21 from the atoms' shifts, to which the vibration at 150 cm⁻¹ (43% O, 34% Ca and 21% V, by kinetic energy) gives +0.29. The harvesting figure e₃₁,f²/ε is up to 1.8 GPa, with the normal along c, where the film's relative permittivity is 15.7.", "In size, the largest longitudinal d is 1.8 pC/N, along c. The largest voltage coefficient g of a plate with electrodes on its faces, which is d over the free crystal's permittivity, both along its normal, is 12.5 mV m/N, along c. The largest shear coefficient of any cut is 6.5 pC/N in size, with the field along c, and the shear in the plane normal to the field. The hydrostatic coefficient, which is the polarisation that an equal pressure on all sides gives, is 5.2 pC/N in size. For a field along the polar axis, in whichever sense gives the larger result, the least of the three principal strain coefficients is −1.8 pC/N.", "The remaining notes are on the crystal's structure and ground state.", "Without spin–orbit coupling, a wide gap in r²SCAN of an oxide of Bi is typically within about 10% of the measured edge of absorption."]}, "run_times": {"this_property": ["r²SCAN DFPT Γ-point phonons, permittivity and Born charges with their ground state (20 atoms, 36 k-points, further k-points of its own for the field's response): 6 s on one H100 GPU.", "r²SCAN single point with Berry-phase polarisation, 7 runs (20 atoms, 80 k-points): 69 to 90 s each on 4 vCPUs (AMD EPYC), summing to 9.7 min.", "Together these used 39 vCPU-minutes and 6 s of an H100."]}}